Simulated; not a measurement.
{"formula": "CuGeO3", "space_group": "P2_1/c", "property": "shifts of the vibrations at Γ with pressure", "method": {"name": "harmonic modes at Γ, from force constants by displacements in r²SCAN, in cells with 2% less and more volume, with the shape and atoms relaxed, in the same magnetic order", "program": "The DFT code, with our own scripts for the modes and their slopes", "known_error": "We haven't tested a magnet's slopes against measurement, but in 14 insulators without moments, half of 62 measured slopes, all under 10 cm⁻¹ per GPa, were met within 0.4."}, "notes": ["A Grüneisen parameter is −d ln ν/d ln V, and a slope is that times the frequency over the bulk modulus, both at zero pressure and 0 K.", "In our tests, two codes' Grüneisen parameters differed by up to 0.15 for lines above 170 cm⁻¹, and mostly by up to 0.4 for those from 90 to 150, and none under 90 was compared. For a line near 90 cm⁻¹ that pressure softens fast, they were −5.9 and −4.4.", "Polar modes are taken at their transverse frequencies.", "The cell's angles change too, so the axes' changes needn't add up to the volume's.", "The remaining notes are on the crystal's structure and ground state.", "A real form can lie above another if it is made at high pressure or temperature. DFT can also misrank two forms, as r²SCAN puts rutile above anatase, and hcp Co above bcc.", "r²SCAN can choose the wrong magnetic order, or give one to a crystal that really has none."], "caution": "The crystal's structure or ground state is in some doubt; see the notes after the results.", "values": {"highest_mode_slope_cm-1_per_GPa": 4.8, "highest_mode_gruneisen_parameter": 1.1, "least_gruneisen_parameter_of_modes_from_50_cm-1": 0.2, "modes": [{"frequency_cm-1": 99, "symmetry": "Au", "allowed_in": "infrared", "gruneisen_parameter": 0.8, "slope_cm-1_per_GPa": 0.5, "kinetic_energy_and_motion": "Cu 91%"}, {"frequency_cm-1": 113, "symmetry": "Bu", "allowed_in": "infrared", "gruneisen_parameter": 0.2, "slope_cm-1_per_GPa": 0.1, "kinetic_energy_and_motion": "Cu 91%"}, {"frequency_cm-1": 140, "symmetry": "Au", "allowed_in": "infrared", "gruneisen_parameter": 0.9, "slope_cm-1_per_GPa": 0.7, "kinetic_energy_and_motion": "Cu 69%, Ge 17%"}, {"frequency_cm-1": 142, "symmetry": "Ag", "allowed_in": "Raman", "gruneisen_parameter": 0.7, "slope_cm-1_per_GPa": 0.5, "kinetic_energy_and_motion": "Ge 68%, O 32%"}, {"frequency_cm-1": 145, "symmetry": "Bu", "allowed_in": "infrared", "gruneisen_parameter": 0.7, "slope_cm-1_per_GPa": 0.6, "kinetic_energy_and_motion": "Cu 97%"}, {"frequency_cm-1": 153, "symmetry": "Au", "allowed_in": "infrared", "gruneisen_parameter": 2.5, "slope_cm-1_per_GPa": 2.1, "kinetic_energy_and_motion": "Cu 76%, Ge 16%"}, {"frequency_cm-1": 162, "symmetry": "Ag", "allowed_in": "Raman", "gruneisen_parameter": 0.4, "slope_cm-1_per_GPa": 0.3, "kinetic_energy_and_motion": "Ge 65%, O 35%"}, {"frequency_cm-1": 165, "symmetry": "Au", "allowed_in": "infrared", "gruneisen_parameter": 0.8, "slope_cm-1_per_GPa": 0.7, "kinetic_energy_and_motion": "Cu 71%, Ge 16%"}, {"frequency_cm-1": 170, "symmetry": "Bu", "allowed_in": "infrared", "gruneisen_parameter": 2.79, "slope_cm-1_per_GPa": 2.7, "kinetic_energy_and_motion": "Cu 70%, O 20%"}, {"frequency_cm-1": 179, "symmetry": "Ag", "allowed_in": "Raman", "gruneisen_parameter": 0.32, "slope_cm-1_per_GPa": 0.3, "kinetic_energy_and_motion": "Ge 67%, O 33%"}, {"frequency_cm-1": 194, "symmetry": "Bu", "allowed_in": "infrared", "gruneisen_parameter": 0.93, "slope_cm-1_per_GPa": 1.0, "kinetic_energy_and_motion": "Cu 72%"}, {"frequency_cm-1": 196, "symmetry": "Bg", "allowed_in": "Raman", "gruneisen_parameter": 0.95, "slope_cm-1_per_GPa": 1.1, "kinetic_energy_and_motion": "Ge 62%, O 38%"}, {"frequency_cm-1": 196, "symmetry": "Au", "allowed_in": "infrared", "gruneisen_parameter": 1.44, "slope_cm-1_per_GPa": 1.6, "kinetic_energy_and_motion": "Cu 56%, Ge 26%, O 18%"}, {"frequency_cm-1": 221, "symmetry": "Bu", "allowed_in": "infrared", "gruneisen_parameter": 0.75, "slope_cm-1_per_GPa": 0.9, "kinetic_energy_and_motion": "Cu 46%, Ge 34%, O 20%"}, {"frequency_cm-1": 233, "symmetry": "Au", "allowed_in": "infrared", "gruneisen_parameter": 0.82, "slope_cm-1_per_GPa": 1.1, "kinetic_energy_and_motion": "Cu 43%, O 32%, Ge 25%"}, {"frequency_cm-1": 241, "symmetry": "Ag", "allowed_in": "Raman", "gruneisen_parameter": 1.94, "slope_cm-1_per_GPa": 2.6, "kinetic_energy_and_motion": "Ge 53%, O 47%"}, {"frequency_cm-1": 246, "symmetry": "Au", "allowed_in": "infrared", "gruneisen_parameter": 0.41, "slope_cm-1_per_GPa": 0.6, "kinetic_energy_and_motion": "O 66%, Cu 20%"}, {"frequency_cm-1": 253, "symmetry": "Bg", "allowed_in": "Raman", "gruneisen_parameter": 1.05, "slope_cm-1_per_GPa": 1.5, "kinetic_energy_and_motion": "O 56%, Ge 44%"}, {"frequency_cm-1": 268, "symmetry": "Bu", "allowed_in": "infrared", "gruneisen_parameter": 1.35, "slope_cm-1_per_GPa": 2.0, "kinetic_energy_and_motion": "O 47%, Cu 45%"}, {"frequency_cm-1": 280, "symmetry": "Au", "allowed_in": "infrared", "gruneisen_parameter": 0.62, "slope_cm-1_per_GPa": 1.0, "kinetic_energy_and_motion": "O 64%, Cu 30%"}, {"frequency_cm-1": 285, "symmetry": "Bg", "allowed_in": "Raman", "gruneisen_parameter": 0.87, "slope_cm-1_per_GPa": 1.4, "kinetic_energy_and_motion": "O 95%"}, {"frequency_cm-1": 290, "symmetry": "Au", "allowed_in": "infrared", "gruneisen_parameter": 0.78, "slope_cm-1_per_GPa": 1.3, "kinetic_energy_and_motion": "O 53%, Ge 35%"}, {"frequency_cm-1": 293, "symmetry": "Ag", "allowed_in": "Raman", "gruneisen_parameter": 1.14, "slope_cm-1_per_GPa": 1.9, "kinetic_energy_and_motion": "O 98%"}, {"frequency_cm-1": 297, "symmetry": "Bu", "allowed_in": "infrared", "gruneisen_parameter": 0.52, "slope_cm-1_per_GPa": 0.9, "kinetic_energy_and_motion": "O 70%, Ge 24%"}, {"frequency_cm-1": 299, "symmetry": "Bg", "allowed_in": "Raman", "gruneisen_parameter": 1.56, "slope_cm-1_per_GPa": 2.6, "kinetic_energy_and_motion": "Ge 71%, O 29%"}, {"frequency_cm-1": 326, "symmetry": "Bu", "allowed_in": "infrared", "gruneisen_parameter": 0.74, "slope_cm-1_per_GPa": 1.4, "kinetic_energy_and_motion": "O 81%"}, {"frequency_cm-1": 348, "symmetry": "Au", "allowed_in": "infrared", "gruneisen_parameter": 1.09, "slope_cm-1_per_GPa": 2.1, "kinetic_energy_and_motion": "Ge 56%, Cu 29%, O 15%"}, {"frequency_cm-1": 354, "symmetry": "Bu", "allowed_in": "infrared", "gruneisen_parameter": 1.2, "slope_cm-1_per_GPa": 2.4, "kinetic_energy_and_motion": "Ge 53%, Cu 37%"}, {"frequency_cm-1": 376, "symmetry": "Au", "allowed_in": "infrared", "gruneisen_parameter": 1.36, "slope_cm-1_per_GPa": 2.9, "kinetic_energy_and_motion": "Cu 39%, O 38%, Ge 23%"}, {"frequency_cm-1": 379, "symmetry": "Ag", "allowed_in": "Raman", "gruneisen_parameter": 1.25, "slope_cm-1_per_GPa": 2.6, "kinetic_energy_and_motion": "O 89%"}, {"frequency_cm-1": 383, "symmetry": "Bg", "allowed_in": "Raman", "gruneisen_parameter": 0.82, "slope_cm-1_per_GPa": 1.8, "kinetic_energy_and_motion": "O 56%, Ge 44%"}, {"frequency_cm-1": 397, "symmetry": "Bu", "allowed_in": "infrared", "gruneisen_parameter": 1.37, "slope_cm-1_per_GPa": 3.0, "kinetic_energy_and_motion": "O 50%, Cu 31%, Ge 19%"}, {"frequency_cm-1": 400, "symmetry": "Bg", "allowed_in": "Raman", "gruneisen_parameter": 1.11, "slope_cm-1_per_GPa": 2.5, "kinetic_energy_and_motion": "O 66%, Ge 34%"}, {"frequency_cm-1": 479, "symmetry": "Ag", "allowed_in": "Raman", "gruneisen_parameter": 1.56, "slope_cm-1_per_GPa": 4.2, "kinetic_energy_and_motion": "O 98%; stretches Cu–O"}, {"frequency_cm-1": 487, "symmetry": "Bg", "allowed_in": "Raman", "gruneisen_parameter": 1.95, "slope_cm-1_per_GPa": 5.3, "kinetic_energy_and_motion": "O 96%; stretches Ge–O and Cu–O"}, {"frequency_cm-1": 502, "symmetry": "Au", "allowed_in": "infrared", "gruneisen_parameter": 1.73, "slope_cm-1_per_GPa": 4.9, "kinetic_energy_and_motion": "O 87%; stretches Cu–O and Ge–O"}, {"frequency_cm-1": 511, "symmetry": "Bu", "allowed_in": "infrared", "gruneisen_parameter": 1.58, "slope_cm-1_per_GPa": 4.5, "kinetic_energy_and_motion": "O 93%; stretches Cu–O and Ge–O"}, {"frequency_cm-1": 511, "symmetry": "Bg", "allowed_in": "Raman", "gruneisen_parameter": 1.43, "slope_cm-1_per_GPa": 4.1, "kinetic_energy_and_motion": "O 95%; stretches Ge–O"}, {"frequency_cm-1": 538, "symmetry": "Ag", "allowed_in": "Raman", "gruneisen_parameter": 1.29, "slope_cm-1_per_GPa": 3.9, "kinetic_energy_and_motion": "O 92%; stretches Cu–O and Ge–O"}, {"frequency_cm-1": 540, "symmetry": "Bg", "allowed_in": "Raman", "gruneisen_parameter": 1.61, "slope_cm-1_per_GPa": 4.9, "kinetic_energy_and_motion": "O 88%; stretches Cu–O and Ge–O"}, {"frequency_cm-1": 546, "symmetry": "Bu", "allowed_in": "infrared", "gruneisen_parameter": 1.24, "slope_cm-1_per_GPa": 3.8, "kinetic_energy_and_motion": "O 76%, Ge 22%; stretches Cu–O and Ge–O"}, {"frequency_cm-1": 553, "symmetry": "Au", "allowed_in": "infrared", "gruneisen_parameter": 1.31, "slope_cm-1_per_GPa": 4.1, "kinetic_energy_and_motion": "O 92%; stretches Cu–O"}, {"frequency_cm-1": 580, "symmetry": "Ag", "allowed_in": "Raman", "gruneisen_parameter": 1.11, "slope_cm-1_per_GPa": 3.6, "kinetic_energy_and_motion": "O 97%; stretches Cu–O"}, {"frequency_cm-1": 594, "symmetry": "Bu", "allowed_in": "infrared", "gruneisen_parameter": 1.05, "slope_cm-1_per_GPa": 3.5, "kinetic_energy_and_motion": "O 79%, Cu 20%; stretches Cu–O"}, {"frequency_cm-1": 595, "symmetry": "Au", "allowed_in": "infrared", "gruneisen_parameter": 1.32, "slope_cm-1_per_GPa": 4.4, "kinetic_energy_and_motion": "O 83%; stretches Cu–O"}, {"frequency_cm-1": 615, "symmetry": "Bg", "allowed_in": "Raman", "gruneisen_parameter": 0.98, "slope_cm-1_per_GPa": 3.4, "kinetic_energy_and_motion": "O 90%; stretches Cu–O"}, {"frequency_cm-1": 635, "symmetry": "Ag", "allowed_in": "Raman", "gruneisen_parameter": 1.79, "slope_cm-1_per_GPa": 6.4, "kinetic_energy_and_motion": "O 93%; stretches Ge–O"}, {"frequency_cm-1": 643, "symmetry": "Au", "allowed_in": "infrared", "gruneisen_parameter": 1.56, "slope_cm-1_per_GPa": 5.6, "kinetic_energy_and_motion": "O 92%; stretches Ge–O"}, {"frequency_cm-1": 653, "symmetry": "Bu", "allowed_in": "infrared", "gruneisen_parameter": 1.57, "slope_cm-1_per_GPa": 5.8, "kinetic_energy_and_motion": "O 96%; stretches Ge–O"}, {"frequency_cm-1": 667, "symmetry": "Ag", "allowed_in": "Raman", "gruneisen_parameter": 1.1, "slope_cm-1_per_GPa": 4.1, "kinetic_energy_and_motion": "O 91%; stretches Ge–O"}, {"frequency_cm-1": 686, "symmetry": "Bu", "allowed_in": "infrared", "gruneisen_parameter": 1.16, "slope_cm-1_per_GPa": 4.5, "kinetic_energy_and_motion": "O 94%; stretches Ge–O"}, {"frequency_cm-1": 730, "symmetry": "Au", "allowed_in": "infrared", "gruneisen_parameter": 0.92, "slope_cm-1_per_GPa": 3.8, "kinetic_energy_and_motion": "O 97%; stretches Ge–O"}, {"frequency_cm-1": 751, "symmetry": "Bg", "allowed_in": "Raman", "gruneisen_parameter": 1.18, "slope_cm-1_per_GPa": 5.0, "kinetic_energy_and_motion": "O 100%; stretches Ge–O"}, {"frequency_cm-1": 751, "symmetry": "Ag", "allowed_in": "Raman", "gruneisen_parameter": 1.04, "slope_cm-1_per_GPa": 4.4, "kinetic_energy_and_motion": "O 94%; stretches Ge–O"}, {"frequency_cm-1": 754, "symmetry": "Au", "allowed_in": "infrared", "gruneisen_parameter": 1.21, "slope_cm-1_per_GPa": 5.1, "kinetic_energy_and_motion": "O 92%; stretches Ge–O"}, {"frequency_cm-1": 756, "symmetry": "Bg", "allowed_in": "Raman", "gruneisen_parameter": 0.99, "slope_cm-1_per_GPa": 4.2, "kinetic_energy_and_motion": "O 91%; stretches Ge–O"}, {"frequency_cm-1": 771, "symmetry": "Bu", "allowed_in": "infrared", "gruneisen_parameter": 1.1, "slope_cm-1_per_GPa": 4.8, "kinetic_energy_and_motion": "O 93%; stretches Ge–O"}], "bulk_modulus_GPa": 178, "percent_change_of_axes_for_1_percent_of_volume": {"a": 0.43, "b": 0.34, "c": 0.24}}, "measured": ["Measured on CuGeO3 (orthorhombic, Pmma): bulk modulus 39.5 GPa (hydrostatic pressure medium, high-pressure X-ray diffraction).", "Measured on CuGeO3 (Pmma): bulk modulus 40 GPa."], "structure": {"cell": {"a": 4.854, "b": 6.745, "c": 6.254, "beta": 93.64}, "sites": [["Cu", "2a", 0, 0, 0], ["Cu", "2c", 0, 0, 0.5], ["Ge", "4e", 0.4966, 0.2026, 0.2534], ["O", "4e", 0.1517, 0.1133, 0.2541], ["O", "4e", 0.3286, 0.697, 0.5004], ["O", "4e", 0.3421, 0.0449, 0.6837]], "relaxed_in": "r²SCAN", "starting_structure": "a calculated one from the Materials Project"}, "ground_state": {"method": "r²SCAN", "program": "dft", "energy_above_hull_meV_per_atom": 80, "magnetic_order": "antiferromagnetic", "kind_of_order_is_decided_in_this_method": false}, "notes_on_the_results": {"notes": ["A separate calculation of its harmonic spectrum, by frozen waves, found no imaginary mode at its own wavevectors.", "The remaining notes are on the crystal's structure and ground state.", "Another structure of this formula, a measured one (COD 1539510) in space group Pmma, lies 44 meV per atom below the crystal.", "The magnetic order is undecided, since the lowest states are too close to rank with confidence.", "Without a U, the gap in r²SCAN of a compound with moments on an open d shell can be several times too narrow."]}, "run_times": {"this_property": ["r²SCAN relaxation in a fixed cell, 7 runs (40 atoms, 96 k-points, spin-polarised): from 32 s (1 step) to 61 s (4 steps) on 16 vCPUs (AMD EPYC), summing to 5.3 min.", "r²SCAN finite-difference Γ-point phonons with their ground state, 3 runs (40 atoms, 60 k-points, spin-polarised): 19 to 21 min each on 16 vCPUs (AMD EPYC), summing to 61 min.", "Together these used 18 vCPU-hours."]}}